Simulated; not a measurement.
{"formula": "Cu2CdSnTe4", "space_group": "I-42m", "property": "band gap", "method": {"name": "HSE06, without phonons or spin–orbit coupling, but for the values that name the coupling", "program": "dft", "known_error": "In our tests on 80 compounds of Cu or Ag, HSE06 missed the measured gap by 0.35 eV on average, and was usually too narrow."}, "notes": ["The change that spin–orbit coupling makes to the gap is from HSE06 made self-consistent with it.", "Coordinates of k are in the reciprocal axes of the conventional cell."], "structure": {"cell": {"a": 6.218, "c": 12.3}, "sites": [["Cu", "4d", 0, 0.5, 0.25], ["Cd", "2a", 0, 0, 0], ["Sn", "2b", 0, 0, 0.5], ["Te", "8i", 0.2479, 0.2479, 0.358]], "relaxed_in": "r²SCAN+rVV10", "starting_structure": "a calculated one from the Materials Project"}, "values": {"band_gap_eV": 0.71, "gap_type": "direct", "valence_top_at": "Γ", "conduction_bottom_at": "Γ", "least_direct_gap_eV": 0.71, "band_gap_with_spin_orbit_eV": 0.46, "least_direct_gap_with_spin_orbit_eV": 0.46}, "ground_state": {"method": "r²SCAN+rVV10", "program": "dft", "energy_above_hull_meV_per_atom": 12, "band_gap_eV": 0.19, "band_gap_with_spin_orbit_eV": 0.0, "magnetic_order": "none"}, "notes_on_the_results": {"notes": ["The conduction bands are as low at the zone-boundary point k = (0.5, 0.5, 0), to within 0.01 eV."]}, "run_times": {"this_property": ["HSE06 single point with band energies, 2 runs (8 atoms, 75 k-points): 53 s (bands at 2 k-points) and 91 s (bands at 3 k-points) on 16 vCPUs.", "HSE06 single point (8 atoms, 75 k-points): 42 s on 16 vCPUs (Intel Xeon).", "HSE06+SOC single point with band energies, 2 runs (8 atoms, 75 k-points): 2.9 min (bands at 1 k-point) and 3.7 min (bands at 3 k-points) on 32 vCPUs (AMD EPYC).", "Together these used 4.3 vCPU-hours."]}}